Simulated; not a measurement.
{"material": "monolayer SnSe on ZrTe₂", "family": "contacts to monolayer semiconductors", "design": {"channel": "SnSe", "contact": "ZrTe2", "face": null}, "system": "monolayer SnSe on ZrTe₂", "channel": "SnSe", "contact": "ZrTe₂", "contact_structure": "1T", "contact_face": "(0001)", "method": "One unstrained sheet on a slab of the contact, relaxed in r²SCAN+rVV10 by our DFT code, with 0.1 eV of Gaussian smearing, from a structure that the learned potential PET-MAD had chosen and relaxed. The free sheet's HSE06 band edges, with spin–orbit shifts from r²SCAN in VASP, are placed by the electrostatic potential at the sheet's innermost atoms. The values are the cells' weighted mean.", "check_against_measurements": {"summary": "Against published spectra of 18 monolayers on clean conductors (such as those of Bruix et al.), hole barriers were 0.20 eV off (root mean square, and 0.64 at worst), and the change from one channel to another 0.13 eV off, while three monolayer transistors' electron barriers (Xing et al. and Liu et al.) were 0.16 to 0.63 eV under the calculated ones. The change from one contact to another is much less sure: in those spectra it was 0.23 eV off, no better than predicting no change (0.20), and in devices, mostly of thicker flakes that were calculated as one sheet, it was 0.34 eV off against 0.42, a gain that rests on one laboratory's series, with only 5 of 14 large calculated changes measured at half their size or more. One more measured contact gave no result, as its relaxation didn't settle. A later comparison, with one spectrum each of MoSSe, WSSe, PtTe₂, phosphorene, arsenene and PbI₂ (such as that of Sakano et al.), was worse: their hole barriers were 0.38 eV off (0.73 for phosphorene), and a change of channel 0.41 eV, against 0.73 for predicting none. Beyond those, only the dichalcogenides of Mo and W, PtSe₂, InSe and GaSe were compared. The other properties, the metallic compounds and most of the other contacts weren't.", "properties": {"electron barrier": {"bar": "missed, with an error of 0.23 eV in a change of contact in spectra, against 0.20 for predicting no change, though it met the bar in devices and, over all the spectra, for a change of channel", "least_change_taken_as_resolved": "0.45 eV"}, "hole barrier": {"bar": "missed, with an error of 0.23 eV in a change of contact in spectra, against 0.20 for predicting no change, though it met the bar in devices and, over all the spectra, for a change of channel", "least_change_taken_as_resolved": "0.45 eV"}}, "failed": {"a barrier's change between two contacts, against spectra": "an error in a change of 0.23 eV, against a bar of 0.40 and 0.20 for predicting no change, though it beat that against devices"}}, "limits": "This is an ideal, clean and static contact to an undoped sheet, unlike a metal that is evaporated straight onto one. The free sheet's edges are moved rigidly, which leaves out the contact's screening of the gap and the mixing of their states. Barriers read from transistors can be far lower. Only pure Fe, Co and Ni have spin, and no charge density wave is looked for, though a contact's free top layer can relax into one. The sheet can shift one thin slab's work function by up to about 0.3 eV.", "definitions": "The electron barrier is the sheet's conduction edge less the Fermi level, and the hole barrier the Fermi level less its valence edge. The spacing is between the two facing planes of atoms. The work of separation parts the two without letting either relax.", "free_sheet": {"structure": "puckered", "lattice_A": [4.163, 4.5], "ionisation_energy_eV": 4.752, "electron_affinity_eV": 3.206}, "values": {"electron_barrier_eV": 1.41, "hole_barrier_eV": 0.135, "work_function_of_slab_underside_eV": 5.048, "vacuum_level_change_on_adding_sheet_eV": -0.329, "rigid_work_of_separation_J_per_m2": 0.342, "spacing_between_outer_planes_A": 3.301}, "cells": [{"contact_thickness": "2 layers", "contact_strains": [0.0431, -0.0235], "area_A2": 56.21, "weight": 1, "values": {"electron_barrier_eV": 1.41, "hole_barrier_eV": 0.135, "work_function_of_slab_underside_eV": 5.048, "vacuum_level_change_on_adding_sheet_eV": -0.329, "rigid_work_of_separation_J_per_m2": 0.342, "spacing_between_outer_planes_A": 3.301}, "largest_force_eV_per_A": 0.003, "structure_from_learned_potential": {"cell_A": [[4.163, 0.0, 0.0], [0.0, 13.501, 0.0], [0.0, 0.0, 30.724]], "symbols": ["Sn", "Sn", "Se", "Se", "Sn", "Sn", "Se", "Se", "Sn", "Sn", "Se", "Se", "Te", "Te", "Te", "Te", "Zr", "Zr", "Zr", "Zr", "Te", "Te", "Te", "Te", "Te", "Te", "Te", "Te", "Zr", "Zr", "Zr", "Zr", "Te", "Te", "Te", "Te"], "positions_A": [[4.18, -0.098, 20.832], [6.257, 2.102, 23.724], [4.178, 0.216, 23.567], [6.259, 2.392, 21.025], [4.179, 4.274, 20.679], [6.251, 6.636, 23.528], [4.174, 4.745, 23.344], [6.256, 6.942, 20.835], [4.176, 8.813, 20.579], [6.249, 11.091, 23.576], [4.172, 9.214, 23.284], [6.258, 11.522, 20.909], [2.096, 9.964, 17.386], [0.015, 6.618, 17.384], [2.098, 3.264, 17.393], [0.014, -0.138, 17.393], [0.013, 8.891, 15.617], [2.095, 5.538, 15.617], [0.016, 2.165, 15.648], [2.095, 12.254, 15.65], [2.095, 7.82, 13.865], [0.014, 4.441, 13.883], [2.097, 1.064, 13.918], [0.014, 11.202, 13.893], [2.082, 10.126, 10.508], [0.0, 6.75, 10.508], [2.082, 3.375, 10.508], [0.0, 0.0, 10.508], [0.0, 9.0, 8.754], [2.082, 5.625, 8.754], [0.0, 2.25, 8.754], [2.082, 12.376, 8.754], [2.082, 7.875, 7.0], [0.0, 4.5, 7.0], [2.082, 1.125, 7.0], [0.0, 11.251, 7.0]]}, "structure_after_dft": {"cell_A": [[4.163, 0.0, 0.0], [0.0, 13.501, 0.0], [0.0, 0.0, 30.724]], "symbols": ["Sn", "Sn", "Se", "Se", "Sn", "Sn", "Se", "Se", "Sn", "Sn", "Se", "Se", "Te", "Te", "Te", "Te", "Zr", "Zr", "Zr", "Zr", "Te", "Te", "Te", "Te", "Te", "Te", "Te", "Te", "Zr", "Zr", "Zr", "Zr", "Te", "Te", "Te", "Te"], "positions_A": [[4.175, -0.086, 20.808], [6.257, 2.111, 23.666], [4.175, 0.224, 23.526], [6.257, 2.404, 20.968], [4.176, 4.276, 20.582], [6.257, 6.628, 23.432], [4.175, 4.747, 23.24], [6.256, 6.953, 20.747], [4.175, 8.845, 20.528], [6.257, 11.069, 23.519], [4.175, 9.204, 23.232], [6.257, 11.522, 20.859], [2.088, 9.948, 17.332], [0.006, 6.602, 17.335], [2.088, 3.241, 17.345], [0.006, -0.161, 17.342], [0.006, 8.894, 15.556], [2.088, 5.531, 15.573], [0.006, 2.149, 15.594], [2.088, 12.258, 15.594], [2.088, 7.804, 13.811], [0.006, 4.428, 13.837], [2.088, 1.053, 13.853], [0.006, 11.187, 13.83], [2.082, 10.126, 10.63], [0.0, 6.75, 10.63], [2.082, 3.375, 10.63], [0.0, 0.0, 10.63], [0.0, 9.0, 8.876], [2.082, 5.625, 8.876], [0.0, 2.25, 8.876], [2.082, 12.376, 8.876], [2.082, 7.875, 7.117], [0.0, 4.5, 7.117], [2.082, 1.125, 7.117], [0.0, 11.251, 7.117]]}}], "notes_on_the_results": {"notes": ["in the slab's own method the sheet's valence edge lies at −0.04 eV from the Fermi level, so with 0.1 eV of smearing holes enter that band and hold the Fermi level there; the hole barrier uses HSE06's edge with its spin–orbit shift, which lies at −0.10 eV from that one"]}, "run_times": ["starting structure from the learned potential PET-MAD (36 atoms): 25 s on 16 vCPUs (AMD EPYC).", "r²SCAN+rVV10 relaxation in our DFT code (36 atoms): 194 s on 16 vCPUs (AMD EPYC).", "r²SCAN+rVV10 single point in our DFT code (36 atoms): 68 s on 16 vCPUs (AMD EPYC).", "r²SCAN+rVV10 single points on the whole and its two parts in our DFT code (36 atoms): 84 s on 16 vCPUs (AMD EPYC)."]}